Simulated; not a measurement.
{"formula": "SrCa(O2)2", "space_group": "C2/m", "property": "spin–orbit splittings at the band edges", "method": {"name": "r²SCAN with spin–orbit coupling", "program": "dft", "known_error": "In our tests on 11 semiconductors with no atom heavier than tellurium, r²SCAN's split-off energies were typically 5% under the measured ones (in Carrier and Wei, arXiv:cond-mat/0403409), while its gaps are usually too narrow, and its spin splittings have had only one test against measurement (Sakano et al., arXiv:1205.3005)."}, "notes": ["The bands, and so the gap, were made self-consistent with spin–orbit coupling, with no atom moved.", "The crystal has an inversion, which with time reversal keeps every level twofold, so no band's spins are split.", "Coordinates of k are in the reciprocal axes of the conventional cell.", "The remaining notes are on the crystal's structure and ground state.", "The gap in r²SCAN is typically 20 to 30% too narrow, by our tests."], "structure": {"cell": {"a": 6.164, "b": 4.777, "c": 5.591, "beta": 92.58}, "sites": [["Sr", "2a", 0, 0, 0], ["Ca", "2d", 0, 0.5, 0.5], ["O", "4i", 0.1102, 0, 0.452], ["O", "4i", 0.4127, 0, 0.0882]], "relaxed_in": "r²SCAN", "starting_structure": "a calculated one from the Open Quantum Materials Database"}, "values": {"r²SCAN_gap_without_the_coupling_eV": 2.93, "r²SCAN_gap_with_the_coupling_eV": 2.93, "valence_top_at": "zone-boundary point k = (1, 0, 0)", "conduction_bottom_at": "near k = (0.53, 0.01, −0.47)", "valence_spin_splitting_meV": 0, "valence_spin_splitting_coefficient_α_eV_Å": 0, "conduction_spin_splitting_meV": 0, "conduction_spin_splitting_coefficient_α_eV_Å": 0}, "ground_state": {"method": "r²SCAN", "program": "dft", "energy_above_hull_meV_per_atom": 37, "magnetic_order": "none"}, "notes_on_the_results": {"notes": ["Without the coupling, neither edge is a threefold level that lies clear of the other bands, so no split-off energy is given.", "The remaining notes are on the crystal's structure and ground state.", "Another structure of this formula, one from OQMD in space group C2, lies 19 meV per atom below the crystal."]}, "run_times": {"this_property": ["r²SCAN+SOC single point with band energies (6 atoms, 100 k-points, with a search for the band edges over many further k-points): 4 s on 16 vCPUs (AMD EPYC)."]}}